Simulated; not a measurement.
{"formula": "Cu2Ga2Se3S", "space_group": "C2", "property": "core-level binding energy in X-ray photoemission", "of": {"line": "Cu 2p3/2"}, "method": {"name": "HSE06 without the valence electrons' spin–orbit coupling, with a core electron taken out of one atom in a supercell of 48 atoms, and the valence electrons relaxed (ΔSCF)", "program": "dft", "known_error": "In our tests without moments, this calculation in HSE06 put 15 measured lines of elements past Ti too low by 0.4 to 2.8 eV, so only differences between one element's crystals should be set against measurements."}, "notes": ["The hole leaves the supercell charged. The DFT code adds 0.23 eV for its periodic images, with the electrons' permittivity of 8.8 to 9.0 that it gives in r²SCAN.", "Counted from the valence band's top, an energy tells as much of that top as of the atom's charge, and a spectrum that is counted from the Fermi level would lie higher.", "The energies are the calculation's own, with no measured line to set their scale. In the supercell, the DFT code's search for a lower state of the electrons was off. Satellites, vibrations and surfaces are left out.", "The remaining notes are on the crystal's structure and ground state.", "r²SCAN puts Cu's and Ag's filled d levels too high, so such a compound's gap is typically 0.6 to 1.1 eV too narrow, and can close."], "structure": {"cell": {"a": 12.236, "b": 5.542, "c": 5.526, "beta": 116.53}, "sites": [["Cu", "4c", 0.1177, 0, 0.8518], ["Ga", "4c", 0.1232, 0.4804, 0.3787], ["Se", "2a", 0, 0.7396, 0], ["Se", "4c", 0.2502, 0.735, 0.7568], ["S", "2b", 0, 0.2409, 0.5]], "relaxed_in": "r²SCAN", "starting_structure": "a calculated one from the Open Quantum Materials Database"}, "values": {"binding_energy_from_the_valence_band_top_eV": 929.64, "counted_from": "the valence band's top"}, "ground_state": {"method": "r²SCAN", "program": "dft", "energy_above_hull_meV_per_atom": 4, "magnetic_order": "none"}, "notes_on_the_results": {"notes": ["The same calculation in plain r²SCAN gives 935.56 eV. Part of that difference is the core's own, and alike in all of the element's crystals."]}, "run_times": {"this_property": ["HSE06 single point (8 atoms, 48 k-points): 14 s on 16 vCPUs (AMD EPYC).", "r²SCAN DFPT permittivity and Born charges with their ground state (8 atoms, 200 k-points, further k-points of its own for the field's response): 97 s on 16 vCPUs (AMD EPYC).", "pydefect, image-charge correction: 1 s on 4 vCPUs (Intel Xeon).", "HSE06 ΔSCF core-level binding energy from a ground state and a spin-polarised core-hole run (48 atoms, 8 k-points): 80 min on 32 vCPUs (AMD EPYC).", "r²SCAN single point (8 atoms, 48 k-points): 5 s on 4 vCPUs (AMD EPYC).", "r²SCAN ΔSCF core-level binding energy from a ground state and a spin-polarised core-hole run (48 atoms, 8 k-points): 2.0 min on 16 vCPUs (AMD EPYC).", "Together these used 44 vCPU-hours."]}}